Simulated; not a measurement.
{"formula": "Ce2MgN2Se2", "space_group": "C2/m", "property": "effective masses", "method": {"name": "r²SCAN without spin–orbit coupling or phonons, as the bare bands' conductivity masses, averaged over each edge's carriers at 300 K", "program": "The DFT code and BoltzTraP2 26.3.1"}, "notes": ["A carrier's mass is the harmonic mean over directions.", "The distance to the next band is the least at one k-point, among the states within 0.1 eV of the edge.", "A density-of-states mass gives the effective density of states at 300 K, and can lie under the conductivity mass where a band isn't parabolic.", "Coordinates of k are in the reciprocal axes of the conventional cell."], "caution": "Some of these results are doubtful; see the notes after them.", "values": {"electron_mass_mₑ": 23, "electron_masses_by_direction_mₑ": {"at 20° from [101]": 13, "along b": 34, "at 11° from [10−1]": 43}, "electron_density_of_states_mass_mₑ": 18, "effective_density_of_conduction_states_at_300_K_per_cm3": 2e+21, "conduction_bottom_at": "Γ", "distance_to_the_next_conduction_band_eV": 0.0, "hole_mass_mₑ": 0.69, "hole_masses_by_direction_mₑ": {"at 14° from [10−1]": 0.35, "at 17° from [101]": 0.97, "along b": 2.2}, "hole_density_of_states_mass_mₑ": 0.87, "effective_density_of_valence_states_at_300_K_per_cm3": 2e+19, "valence_top_at": "Γ", "distance_to_the_next_valence_band_eV": 0.16}, "structure": {"cell": {"a": 11.502, "b": 3.851, "c": 7.044, "beta": 121.72}, "sites": [["Ce", "4i", 0.1954, 0, 0.7573], ["Mg", "2a", 0, 0, 0], ["N", "4i", 0.2028, 0, 0.0837], ["Se", "4i", 0.4356, 0, 0.6721]], "relaxed_in": "r²SCAN", "starting_structure": "a calculated one from the Alexandria database"}, "ground_state": {"method": "r²SCAN", "program": "dft", "energy_above_hull_meV_per_atom": 20, "magnetic_order": "none"}, "notes_on_the_results": {"notes": ["With spin–orbit coupling the conduction bottom is at a point near k = (0.22, 0, −0.22), so the electrons' masses may differ from these.", "The gap of these bands, 0.86 eV, is well under HSE06's with spin–orbit coupling, 1.57, so their edges may be other states than the real ones, or have other shapes.", "The conduction band may be cerium's 4f, which r²SCAN misplaces.", "The remaining notes are on the crystal's structure and ground state.", "At its size, the gap in r²SCAN is typically 20 to 40% too narrow, by our tests, and can be under half the real one."], "on_the_method": {"known_error": "We have no test on bands as narrow as its electrons', whose masses depend strongly on the functional, and whose real carriers often hop as small polarons."}}, "run_times": {"this_property": ["r²SCAN single point with band energies, 2 runs (7 atoms, 192 k-points): 30 s (bands at 119 k-points) and 32 s (bands at 165 k-points) on 4 vCPUs (Intel Xeon).", "r²SCAN single point with band energies, 3 runs (7 atoms, 192 k-points): from 13 s (bands at 203 k-points) to 26 s (bands at 320 k-points) on 16 vCPUs (Intel Xeon), summing to 63 s.", "BoltzTraP2, band interpolation and Boltzmann transport (7 atoms, 14 bands, 459 irreducible k-points): 15 s on 4 vCPUs (AMD EPYC).", "Together these used 22 vCPU-minutes."]}}